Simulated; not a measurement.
{"formula": "GdMg2MnH8", "space_group": "P-3m1", "property": "effective masses", "method": {"name": "r²SCAN without spin–orbit coupling or phonons, as the bare bands' conductivity masses, averaged over each edge's carriers at 300 K", "program": "The DFT code and BoltzTraP2 26.3.1", "known_error": "We have no test on magnets, whose masses depend strongly on the functional."}, "notes": ["A carrier's mass is the harmonic mean over directions.", "The distance to the next band is the least at one k-point, among the states within 0.1 eV of the edge.", "A density-of-states mass is that of one band with both spins which would hold as many carriers.", "Spin–orbit coupling on its heavy atoms can change the masses markedly.", "The moments are held in their order, which a real crystal may have lost at 300 K. Another order, even of nearly the same energy, can halve or double a heavy mass.", "Coordinates of k are in the reciprocal axes of the conventional cell.", "The remaining notes are on the crystal's structure and ground state.", "r²SCAN can choose the wrong magnetic order, or give one to a crystal that really has none."], "caution": "Some of these results are doubtful; see the notes after them.", "structure": {"cell": {"a": 4.484, "c": 5.92}, "sites": [["Gd", "1a", 0, 0, 0], ["Mg", "2d", "1/3", "2/3", 0.381], ["Mn", "1b", 0, 0, 0.5], ["H", "2d", "1/3", "2/3", 0.0474], ["H", "6i", 0.1648, 0.8352, 0.6653]], "relaxed_in": "r²SCAN", "starting_structure": "a calculated one from the Alexandria database"}, "values": {"electron_mass_mₑ": 0.6, "electron_masses_by_direction_mₑ": {"in the ab plane": 0.49, "along c": 1.1}, "electron_density_of_states_mass_mₑ": 0.64, "effective_density_of_conduction_states_at_300_K_per_cm3": 1.3e+19, "conduction_bottom_at": "A", "distance_to_the_next_conduction_band_of_its_spin_eV": 0.0, "distance_to_the_conduction_bottom_of_the_other_spin_eV": 0.55, "hole_mass_mₑ": 2.4, "hole_masses_by_direction_mₑ": {"in the ab plane": 5.4, "along c": 1.1}, "hole_density_of_states_mass_mₑ": 5.4, "effective_density_of_valence_states_at_300_K_per_cm3": 3.2e+20, "valence_top_at": "L", "distance_to_the_next_valence_band_of_its_spin_eV": 0.01, "distance_to_the_valence_top_of_the_other_spin_eV": 0.1}, "ground_state": {"method": "r²SCAN", "program": "dft", "energy_above_hull_meV_per_atom": 8, "magnetic_order": "ferromagnetic", "kind_of_order_is_decided_in_this_method": false}, "notes_on_the_results": {"notes": ["Two bands of one spin meet at the conduction bottom, to within 5 meV.", "HSE06 puts the valence top near k = (0.25, 0.25, 0.5), so the holes' masses may differ from these.", "The gap of these bands, 0.94 eV, is well under HSE06's, 1.84, but HSE06 can overstate the gaps of such compounds, so either may be the nearer.", "The remaining notes are on the crystal's structure and ground state.", "The magnetic order is undecided, since the lowest states are too close to rank with confidence.", "The gap depends on the order: in r²SCAN and on the same k-points, another state, with opposed spins and no net moment, has a gap that is 0.27 eV wider.", "At its size, the gap in r²SCAN is typically 20 to 40% too narrow, by our tests, and can be under half the real one."]}, "run_times": {"this_property": ["r²SCAN single point with band energies, 6 runs (12 atoms, 576 k-points, spin-polarised): from 7 s (bands at 62 k-points) to 27 s (bands at 320 k-points) on 16 vCPUs, summing to 70 s.", "BoltzTraP2, band interpolation and Boltzmann transport (12 atoms, 8 bands, 682 irreducible k-points): 39 s on 4 vCPUs (Intel Xeon).", "Together these used 21 vCPU-minutes."]}}